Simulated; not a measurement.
{"formula": "BaYCuSe3", "space_group": "Cmcm", "property": "refractive index and optical absorption", "method": {"name": "r²SCAN+rVV10 by independent particles, moved to HSE06's gap, without excitons, local fields, phonons or spin–orbit coupling", "program": "dft", "known_error": "In our tests on 54 crystals with direct gaps over 1.2 eV, it missed the refractive index measured below the gap by 3% on average, while Abbe numbers were about a quarter too high, and absorption near the edge was often only half the measured."}, "notes": ["The onsets share the error of HSE06's gap. In our tests on 80 compounds of Cu or Ag, HSE06 missed the measured gap by 0.35 eV on average, and was usually too narrow.", "Coordinates of k are in the reciprocal axes of the conventional cell.", "The remaining notes are on the crystal's structure and ground state.", "r²SCAN+rVV10 puts Cu's and Ag's filled d levels too high, so such a compound's gap is typically 0.6 to 1.1 eV too narrow, and can close."], "caution": "Some of these results are doubtful; see the notes after them.", "structure": {"cell": {"a": 4.147, "b": 13.908, "c": 10.593}, "sites": [["Ba", "4c", 0, 0.2538, 0.25], ["Y", "4a", 0, 0, 0], ["Cu", "4c", 0, 0.533, 0.25], ["Se", "4c", 0, 0.9321, 0.25], ["Se", "8f", 0, 0.3649, 0.5617]], "relaxed_in": "r²SCAN+rVV10", "starting_structure": "a calculated one from the Materials Project"}, "values": {"refractive_index_at_long_wavelengths": 2.55, "electronic_permittivity": 6.52, "refractive_index_at_589_nm": 2.76, "refractive_index_at_589_nm_by_polarisation": {"along a": 2.79, "along b": 2.7, "along c": 2.78}, "birefringence_at_long_wavelengths": 0.074, "birefringence_at_589_nm": 0.089, "abbe_number": null, "onset_of_direct_absorption_at_1_per_μm_eV": 2.5, "onset_above_band_gap_eV": 0.72, "onset_of_direct_absorption_at_10_per_μm_eV": 3.56, "direct_absorption_at_589_nm_per_μm": 0, "efficiency_of_an_ideal_solar_cell_0.5_μm_thick_by_direct_absorption_percent": 9.1}, "ground_state": {"method": "r²SCAN+rVV10", "program": "dft", "energy_above_hull_meV_per_atom": 0, "magnetic_order": "none"}, "notes_on_the_results": {"notes": ["Every transition is moved up by 0.64 eV, which makes the least direct gap 2.08 eV, as in HSE06. The band gap in HSE06 is 1.77 eV, and without phonons nothing is absorbed between the two.", "The transition across r²SCAN+rVV10's least direct gap, at the zone-boundary point k = (0, 1, 0), is forbidden or nearly so: its Kane energy 2|p|²/m is under 0.01 eV. The first transition at that point whose mean Kane energy is 1 eV or more lies 1.65 eV higher.", "Direct absorption that is under 1 per μm, but can still matter in a thick piece, begins at the least direct gap of 2.08 eV.", "Some polarisation reaches 1 per μm at 2.43 eV, and at 2.87 eV all of them do, a spread of 0.44 eV. By axis, it is first reached at 2.43 eV along a, 2.47 eV along b and 2.87 eV along c.", "Up to 9 eV, the mean ε₂, smoothed, has peaks of 12 at 4.1 eV and 8.4 at 7.3 eV.", "The mean index rises by 0.2102 from 656 to 486 nm, for an Abbe number of 8.4, which doesn't count, since the crystal absorbs at or near those wavelengths.", "Sunlight (AM1.5G) offers 20.4 mA/cm² above the band gap of 1.77 eV, of which a film 500 nm thick on a mirror, with no reflection at its front, absorbs 6.8. With only the radiative loss of a perfect absorber with that gap, a film's efficiency would be 9.1%. That counts only direct absorption. With so indirect a gap a real film also absorbs with a phonon's help, as silicon does, and could be far more efficient.", "Spin–orbit coupling, which is left out, narrows the band gap by 0.05 eV, and may move the onsets by as much."]}, "run_times": {"this_property": ["HSE06 single point with band energies (12 atoms, 81 k-points, bands at 2 k-points): 3.4 min on 16 vCPUs (AMD EPYC).", "r²SCAN+rVV10 single point with independent-particle optics, 2 runs (12 atoms, 81 k-points): 21 s (1 k-point for the optics, 39 empty bands) and 16 min (76 empty bands) on 4 vCPUs.", "Together these used 2.0 vCPU-hours."]}}